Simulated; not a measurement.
{"formula": "MnTi(PO4)2", "space_group": "R3", "property": "Bader charges", "method": {"name": "r²SCAN+U (U = 1.7 eV on Mn and 1.4 eV on Ti), with Bader's analysis of the density", "program": "our DFT code", "known_error": "In our tests on over 100 crystals, our DFT code's and VASP's mean charges of an element differed by 0.01 e in the median, and by about 0.3 e at most, in perchlorates, where our DFT code's match a calculation with all the electrons."}, "notes": ["Sites are numbered by element in the order of the structure's list, and are given only where an element's atoms differ by 0.05 e or more.", "A Bader charge is not an oxidation state: in a salt it's usually smaller, and in an alloy it also counts how the atoms share the space.", "Our own script averages the atoms' charges, and gives any maximum of the density on a bond between two like atoms of a non-metal or metalloid to those atoms.", "The remaining notes are on the crystal's structure and ground state.", "In our tests on oxides of divalent Mn or Ni, the gap in r²SCAN with a U was mostly too narrow, by up to 1.8 eV.", "r²SCAN+U can choose the wrong magnetic order, or give one to a crystal that really has none."], "caution": "The crystal's structure or ground state is in some doubt; see the notes after the results.", "structure": {"cell": {"a": 8.612, "c": 20.984}, "sites": [["Mn", "3a", 0, 0, 0], ["Mn", "3a", 0, 0, 0.142], ["Mn", "3a", 0, 0, 0.498], ["Ti", "3a", 0, 0, 0.349], ["Ti", "3a", 0, 0, 0.6437], ["Ti", "3a", 0, 0, 0.8526], ["P", "9b", 0.0351, 0.3673, 0.9118], ["P", "9b", 0.0454, 0.6735, 0.413], ["O", "9b", 0.0124, 0.2201, 0.1837], ["O", "9b", 0.0262, 0.1838, 0.919], ["O", "9b", 0.0192, 0.8382, 0.4186], ["O", "9b", 0.1458, 0.4789, 0.9704], ["O", "9b", 0.1456, 0.6717, 0.4739], ["O", "9b", 0.1691, 0.7027, 0.3562], ["O", "9b", 0.1638, 0.7, 0.7352], ["O", "9b", 0.1571, 0.4946, 0.2472]], "relaxed_in": "r²SCAN+U (U = 1.7 eV on Mn and 1.4 eV on Ti)", "starting_structure": "a calculated one from the Materials Project"}, "values": {"mean_charges_e": {"Mn": 1.64, "Ti": 2.49, "P": 3.9, "O": -1.49}, "charges_of_unlike_sites_e": {"O1": -1.55, "O2": -1.5, "O3": -1.51, "O4": -1.42, "O5": -1.44, "O6": -1.45, "O7": -1.55, "O8": -1.5}, "mean_basin_volumes_Å3": {"Mn": 10.9, "Ti": 6.8, "P": 2.8, "O": 15.5}}, "ground_state": {"method": "r²SCAN+U", "program": "our DFT code", "energy_above_hull_meV_per_atom": 14, "magnetic_order": "ferrimagnetic", "kind_of_order_is_decided_in_this_method": false}, "notes_on_the_results": {"notes": ["The remaining notes are on the crystal's structure and ground state.", "The magnetic order is undecided, since the lowest states are too close to rank with confidence."]}, "run_times": {"this_property": ["Our DFT code, r²SCAN+U single point with Bader charges (36 atoms, 128 k-points, spin-polarised): 2.1 min on 16 vCPUs (AMD EPYC)."]}}